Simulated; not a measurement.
{"formula": "KHg(SCN)3", "space_group": "P2_1/m", "property": "orbital make-up of the electronic states", "method": {"name": "r²SCAN, with Löwdin's projections of the states", "program": "our DFT code", "known_error": "In our tests on 61 crystals, our DFT code and VASP agreed within 0.05 eV on a centre and 1 point on a share nine times in ten, but another choice of orbitals often changes a share by 10 to 60% of itself, and typically moves a centre by 0.1 eV, or by 0.3 for an early metal's d and 0.7 for a metal's p."}, "notes": ["Our DFT code projects the states on free atoms' orbitals, made orthogonal by Löwdin's method, and our own script averages over energy, so counts and shares are approximate.", "A shell's centre is the mean energy of the middle 80% of its filled states, over all its element's atoms, and its marks are the means around their 10% and 90% points. Its count includes its share of the bonds, so a formally empty shell has one too.", "What a shell has below the lowest energy that is counted, as in the 2s bands of N, O and F, is left out, so its count can be short.", "Energies are from the valence-band top, and states are counted down to −12 eV, or −17 for K 3p and Hg 5d. A shell may have gaps between its marks, so its centre is a mean and needn't be a level. Weight in a distant band can pull a mark far out, and the centre too.", "The shares of the highest filled and the lowest empty state are means over any states that are degenerate with them. Those within 0.3 eV can differ, since a flatter band nearby can outweigh that state.", "These states are calculated without spin–orbit coupling, which would split Hg 5d.", "The remaining notes are on the crystal's structure and ground state.", "The gap in r²SCAN is typically 20 to 30% too narrow, by our tests."], "caution": "Some of these results are doubtful; see the notes after them.", "values": {"filled_shells": {"K 3p": {"electrons_per_atom": 6.0, "centre_eV": -11.76, "lower_mark_eV": -11.8, "upper_mark_eV": -11.7}, "Hg 5d": {"electrons_per_atom": 9.9, "centre_eV": -6.18, "lower_mark_eV": -7.4, "upper_mark_eV": -4.9}, "C 2p": {"electrons_per_atom": 2.2, "centre_eV": -3.88, "lower_mark_eV": -5.7, "upper_mark_eV": -2.9}, "N 2p": {"electrons_per_atom": 3.6, "centre_eV": -3.08, "lower_mark_eV": -4.4, "upper_mark_eV": -0.7}, "S 3p": {"electrons_per_atom": 4.3, "centre_eV": -2.72, "lower_mark_eV": -6.9, "upper_mark_eV": -0.3}}, "shares_within_0.3_eV_of_the_valence_band_top_percent": {"S 3p": 70, "N 2p": 25, "Hg 5d": 3, "C 2p": 1, "the rest": 2}, "shares_within_0.3_eV_of_the_conduction_band_bottom_percent": {"S 3p": 28, "N 2p": 10, "C 2p": 4, "Hg 5d": 2, "the rest": 57}, "shares_of_the_highest_filled_state_percent": {"S 3p": 67, "N 2p": 25, "Hg 5d": 5, "C 2p": 1, "the rest": 2}, "shares_of_the_lowest_empty_state_percent": {"S 3p": 28, "N 2p": 8, "C 2p": 3, "Hg 5d": 2, "the rest": 59}}, "structure": {"cell": {"a": 11.028, "b": 4.073, "c": 11.386, "beta": 115.49}, "sites": [["K", "2e", 0.2118, 0.25, 0.0957], ["Hg", "2e", 0.7753, 0.25, 0.3559], ["C", "2e", 0.4744, 0.25, 0.8559], ["C", "2e", 0.704, 0.25, 0.599], ["C", "2e", 0.9672, 0.25, 0.2146], ["N", "2e", 0.5874, 0.25, 0.8758], ["N", "2e", 0.7665, 0.25, 0.7118], ["N", "2e", 0.9405, 0.25, 0.1037], ["S", "2e", 0.0073, 0.25, 0.3726], ["S", "2e", 0.3145, 0.25, 0.829], ["S", "2e", 0.6063, 0.25, 0.4404]], "relaxed_in": "r²SCAN", "starting_structure": "a measured one from the Crystallography Open Database"}, "ground_state": {"method": "r²SCAN", "program": "our DFT code", "energy_above_hull_meV_per_atom": 247, "magnetic_order": "none"}, "notes_on_the_results": {"notes": ["The highest energy at which K 3p holds most of the states is −11.60 eV, and the next band begins 3.60 eV above that.", "The rest of the states lies in shells that aren't named, such as most elements' outer s, or in no orbital, as between the atoms. At the conduction-band bottom it is so large that the named shells are a poor description. Most metals' empty p shells aren't projected on, so their neighbours' counts and shares take in part of that weight."]}, "run_times": {"this_property": ["Our DFT code, r²SCAN single point with density of states (22 atoms, 54 k-points, 504-point k-mesh for the density of states): 48 s on 16 vCPUs (AMD EPYC)."]}}